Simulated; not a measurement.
{"formula": "Ba8Bi5Sb", "space_group": "I-4", "property": "Mössbauer parameters", "of": {"nucleus": "121Sb"}, "method": {"name": "r²SCAN+rVV10", "program": "dft", "known_error": "In our tests its isomer shifts missed 16 measured ones by 0.5 mm/s on average, and its quadrupole couplings missed 83 measured ones of various elements, three of them Sb's, by 10% in the median."}, "notes": ["The parameters are for atoms at rest. Velocities are for the γ ray of 37.13 keV. The coupling is eQVzz, for the ground level's tabulated quadrupole moment Q of −543 mb (Stone, IAEA, INDC(NDS)-0833, 2021).", "The isomer shift is against InSb, from the density at the nucleus by a straight line that is fitted to the measured shifts of 16 sites. In our tests that line put InSb itself at +0.47 mm/s, and not at zero. How well it ranks similar crystals hasn't been tested.", "Spin–orbit coupling is left out, which can move the gradients at and beside Bi and Sb. In our tests it moved some heavy elements' by next to nothing, and Bi's in Bi₂Se₃ by over half."], "caution": "The crystal's structure or ground state is in some doubt; see the notes after the results.", "values": {"sites": {"Sb": {"isomer_shift_mm_per_s": 0.86, "quadrupole_coupling_mm_per_s": -1.38, "Vzz_1e21_V_per_m2": 3.15, "asymmetry": 0, "Vzz_axis": "along c"}}}, "structure": {"cell": {"a": 10.566, "c": 10.569}, "sites": [["Ba", "8g", 0.0728, 0.1796, 0.3015], ["Ba", "8g", 0.073, 0.325, 0.9511], ["Bi", "2a", 0, 0, 0], ["Bi", "8g", 0.1242, 0.2501, 0.6262], ["Sb", "2c", 0, 0.5, 0.25]], "relaxed_in": "r²SCAN+rVV10", "starting_structure": "a calculated one from the Alexandria database"}, "ground_state": {"method": "r²SCAN+rVV10", "program": "dft", "energy_above_hull_meV_per_atom": 23, "magnetic_order": "none"}, "notes_on_the_results": {"notes": ["By Löwdin's projections, Sb's valence shell holds 1.55 s and 3.92 p electrons, of which the p orbital along the axis of Vzz holds 1.30 electrons, and the two across it 1.31 each on average. These counts move charge from anions to cations, so they compare only between sites with like neighbours, and to about 0.03 electron. In our tests an imbalance of under 0.2 electron followed the gradient poorly. In a few test crystals an s electron was worth about −19 mm/s of shift, and a p electron +1.", "The remaining notes are on the crystal's structure and ground state.", "The ground state's Fermi level lies about 0.5 eV below a gap of about 1.1 eV, with 2 holes between them for every 14 atoms.", "Spin–orbit coupling takes the ground state's density of states at the Fermi level from 1.05 to 0.56 per eV per atom. So large a change may come from a sharp peak, and is then unreliable."]}, "run_times": {"this_property": ["r²SCAN+rVV10 single point with electric field gradients, 2 runs (14 atoms): 24 s (192 k-points) and 37 s (7×7×7 k-mesh) on 16 vCPUs (AMD EPYC).", "r²SCAN+rVV10 single point (14 atoms, 192 k-points): 32 s on 16 vCPUs (AMD EPYC).", "Together these used 25 vCPU-minutes."]}}